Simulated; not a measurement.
{"formula": "Ag6NiF8", "space_group": "R-3", "property": "electric field gradients and quadrupole couplings", "method": {"name": "r²SCAN+U (U = 2.4 eV on Ni)", "program": "our DFT code", "known_error": "In our tests on 74 crystals, none a known magnet or with a U, 83 quadrupole couplings lay typically 10% from the measured ones, but small ones can be far off, and in four salts with nearly degenerate d orbitals Fe's Mössbauer splittings were mostly 1.6 to 3 times too large."}, "notes": ["The gradients are for atoms at rest. Vzz is the tensor's principal value of largest size. A coupling is the size of eQVzz/h, for the isotope's tabulated quadrupole moment Q (Stone, IAEA, INDC(NDS)-0833, 2021). A site's number counts its element's sites in the structure's order.", "The gradient at Ni is less sure than the known error says. In our repeats of gradients over 0.3 × 10²¹ V/m² that passed our other checks, our DFT code's and VASP's sizes differed by over a quarter at 17 of 48 sites of Ni and 12 of 44 of Ir, against 4% of all others.", "The gradients are those of the magnetic state, whose order, uneven filling of the orbitals or slight distortion can give a site a gradient or an asymmetry that the structure's symmetry forbids. Where it makes a site's atoms differ, the largest is given. An NQR line leaves out the hyperfine field of that order, which would split it.", "The remaining notes are on the crystal's structure and ground state.", "In our tests on five chlorides and bromides, the gap in r²SCAN with a U was up to 1.5 eV too narrow. We have tested no fluoride, whose gap may be several eV too narrow.", "r²SCAN+U can choose the wrong magnetic order, or give one to a crystal that really has none."], "caution": "Some of these results are doubtful; see the notes after them.", "structure": {"cell": {"a": 7.078, "c": 14.103}, "sites": [["Ag", "18f", 0.0057, 0.4199, 0.0926], ["Ni", "3a", 0, 0, 0], ["F", "6c", 0, 0, 0.3473], ["F", "18f", 0.0272, 0.2435, 0.918]], "relaxed_in": "r²SCAN+U (U = 2.4 eV on Ni)", "starting_structure": "a calculated one from the Alexandria database"}, "values": {"sites": {"Ag": {"Vzz_1e21_V_per_m2": -5.78, "asymmetry": 0.97}, "Ni": {"Vzz_1e21_V_per_m2": -0.032, "asymmetry": 0.0, "Vzz_axis": "along c", "isotope": "61Ni", "quadrupole_coupling_size_MHz": 0.126, "highest_NQR_line_MHz": 0.063}, "F1": {"Vzz_1e21_V_per_m2": -0.85, "asymmetry": 0.0}, "F2": {"Vzz_1e21_V_per_m2": 5.59, "asymmetry": 0.46}}}, "ground_state": {"method": "r²SCAN+U", "program": "our DFT code", "energy_above_hull_meV_per_atom": 16, "magnetic_order": "ferromagnetic", "kind_of_order_is_decided_in_this_method": false}, "notes_on_the_results": {"notes": ["By Löwdin's projections, Ni's d orbitals hold 8.20 electrons, and dxy + dx²−y² − (dxz + dyz)/2 − dz² is +0.01, with z along the axis of Vzz. These counts move charge from anions to cations, so they compare only between sites with like neighbours, and to about 0.03 electron. A positive imbalance makes Vzz more positive, but uneven p orbitals, which aren't counted, often outweigh it.", "Where the asymmetry is near 1, Vzz's sign and axis say little.", "The remaining notes are on the crystal's structure and ground state.", "The magnetic order is undecided, since the lowest states are too close to rank with confidence."]}, "run_times": {"this_property": ["Our DFT code, r²SCAN+U single point with electric field gradients (15 atoms, 6×6×6 k-mesh, spin-polarised): 32 s on 16 vCPUs (AMD EPYC).", "Our DFT code, r²SCAN+U single point (15 atoms, 6×6×6 k-mesh, spin-polarised): 38 s on 16 vCPUs (AMD EPYC).", "Together these used 19 vCPU-minutes."]}}